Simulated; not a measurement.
{"formula": "CaTaSbO6", "space_group": "P-31c", "property": "Mössbauer parameters", "of": {"nucleus": "121Sb"}, "method": {"name": "r²SCAN", "program": "dft", "known_error": "In our tests its isomer shifts missed 16 measured ones by 0.5 mm/s on average, and its quadrupole couplings missed 83 measured ones of various elements, three of them Sb's, by 10% in the median."}, "notes": ["The parameters are for atoms at rest. Velocities are for the γ ray of 37.13 keV. The coupling is eQVzz, for the ground level's tabulated quadrupole moment Q of −543 mb (Stone, IAEA, INDC(NDS)-0833, 2021).", "The isomer shift is against InSb, from the density at the nucleus by a straight line that is fitted to the measured shifts of 16 sites. In our tests that line put InSb itself at +0.47 mm/s, and not at zero. How well it ranks similar crystals hasn't been tested.", "Spin–orbit coupling is left out, which can move the gradients at and beside Ta and Sb. In our tests it moved some heavy elements' by next to nothing, and Bi's in Bi₂Se₃ by over half.", "The remaining notes are on the crystal's structure and ground state.", "In a wide-gap oxide of Ti, V, Nb, Ta, Mo or W, the gap in r²SCAN is typically 0 to 15% below the measured edge of absorption, by our tests."], "values": {"sites": {"Sb": {"isomer_shift_mm_per_s": 8.16, "quadrupole_coupling_mm_per_s": -0.96, "Vzz_1e21_V_per_m2": 2.2, "asymmetry": 0, "Vzz_axis": "along c"}}}, "structure": {"cell": {"a": 5.287, "c": 9.955}, "sites": [["Ca", "2b", 0, 0, 0], ["Ta", "2c", "1/3", "2/3", 0.25], ["Sb", "2d", "2/3", "1/3", 0.25], ["O", "12i", -0.001, 0.3705, 0.1413]], "relaxed_in": "r²SCAN", "starting_structure": "a calculated one from the Alexandria database"}, "ground_state": {"method": "r²SCAN", "program": "dft", "energy_above_hull_meV_per_atom": 63, "magnetic_order": "none"}, "notes_on_the_results": {"notes": ["By Löwdin's projections, Sb's valence shell holds 0.98 s and 1.74 p electrons, of which the p orbital along the axis of Vzz holds 0.57 electrons, and the two across it 0.59 each on average. These counts move charge from anions to cations, so they compare only between sites with like neighbours, and to about 0.03 electron. In our tests an imbalance of under 0.2 electron followed the gradient poorly. In a few test crystals an s electron was worth about −19 mm/s of shift, and a p electron +1."]}, "run_times": {"this_property": ["r²SCAN single point with electric field gradients (18 atoms, 196 k-points): 12 s on 4 vCPUs (AMD EPYC).", "r²SCAN single point (18 atoms, 196 k-points): 22 s on 4 vCPUs (AMD EPYC).", "Together these used 2.3 vCPU-minutes."]}}